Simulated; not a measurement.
{"formula": "InNbO3", "space_group": "R-3", "property": "band gap", "method": {"name": "HSE06, without phonons or spin–orbit coupling, but for the values that name the coupling", "program": "dft", "known_error": "In our tests on 31 oxides and halides of Zn, Cd, Ga, In, Ge, Sn or Sb, HSE06's gap was nearly always narrower than the measured one, by 0.55 eV on average."}, "notes": ["HSE06's band edges were sought on its k-mesh, at points where the ground state's bands lie at or near their edges, and where its own levels pointed to a narrower gap. So a place that symmetry doesn't fix is usually taken from those bands, and is only rough.", "Coordinates of k are in the reciprocal axes of the conventional cell."], "caution": "The crystal's structure or ground state is in some doubt; see the notes after the results.", "structure": {"cell": {"a": 5.294, "c": 21.86}, "sites": [["In", "6c", 0, 0, 0.1156], ["Nb", "6c", 0, 0, 0.3419], ["O", "18f", 0.003, 0.375, 0.95]], "relaxed_in": "r²SCAN", "starting_structure": "a calculated one from the Open Quantum Materials Database"}, "values": {"band_gap_eV": 1.54, "gap_type": "indirect", "valence_top_at": "Γ", "conduction_bottom_at": "near k = (0.5, −0.49, 0.03)", "least_direct_gap_eV": 2.05, "least_direct_gap_at": "Γ", "band_gap_with_spin_orbit_eV": 1.53}, "ground_state": {"method": "r²SCAN", "program": "dft", "energy_above_hull_meV_per_atom": 61, "band_gap_eV": 1.09, "magnetic_order": "none"}, "notes_on_the_results": {"notes": ["The gap with spin–orbit coupling is HSE06's, less the 0.01 eV that the coupling takes from the gap in r²SCAN on this structure.", "The remaining notes are on the crystal's structure and ground state.", "The crystal's relaxation moved far from the starting structure."]}, "run_times": {"this_property": ["HSE06 single point with band energies (10 atoms, 81 k-points, bands at 4 k-points): 46 s on 16 vCPUs (Intel Xeon).", "r²SCAN+SOC single point with band energies (10 atoms, 81 k-points, with a search for the band edges over many further k-points): 8 s on 16 vCPUs (AMD EPYC).", "Together these used 14 vCPU-minutes.", "Of these, the runs added for a study of the band edges with spin–orbit coupling (methods run: r²SCAN+SOC) used 2.1 vCPU-minutes.", "A calculation may also rest on runs that weren't added for it."]}}